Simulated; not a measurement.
{"formula": "CsCdP3O9", "space_group": "Pnma", "property": "point defect", "of": {"defect": "C on O's site", "site": ["O", "4c", 0.293, 0.25, 0.3159]}, "method": {"name": "r²SCAN supercell at one k-point, searched from several starting structures in PBEsol, corrected for its size, and set against HSE06's band edges", "program": "VASP 6.6.1, with our DFT code for the band edges and the permittivity, and pydefect 0.10.1 for the correction", "known_error": "Twenty-four acceptors' levels were 0.26 eV from measured ones on average, and mostly too deep; formation energies were 0.5 eV off for Schottky and Frenkel pairs, nearly all in halides, and a like calculation of neutral oxygen vacancies was 0.8 eV off."}, "notes": ["The remaining notes are on the crystal's structure and ground state.", "The gap in r²SCAN is typically 20 to 30% too narrow, by our tests."], "caution": "Some of these results are doubtful; see the notes after them.", "structure": {"cell": {"a": 9.622, "b": 7.533, "c": 12.69}, "sites": [["Cs", "4c", 0.1141, 0.25, 0.0838], ["Cd", "4c", 0.4857, 0.25, 0.7212], ["P", "4c", 0.2042, 0.25, 0.5412], ["P", "8d", 0.2479, 0.0517, 0.3506], ["O", "4c", 0.0966, 0.25, 0.6237], ["O", "4c", 0.293, 0.25, 0.3159], ["O", "4c", 0.3553, 0.25, 0.5681], ["O", "8d", 0.121, 0.049, 0.8679], ["O", "8d", 0.1431, 0.5143, 0.2744], ["O", "8d", 0.1735, 0.0852, 0.4624]], "relaxed_in": "r²SCAN", "starting_structure": "a measured one from the Crystallography Open Database"}, "values": {"host_band_gap_eV": 6.42, "stable_charges": [2, 0, -1, -2], "transition_levels": [{"charges": "+2/0", "above_valence_band_eV": 2.31, "below_conduction_band_eV": 4.11}, {"charges": "0/-1", "above_valence_band_eV": 2.88, "below_conduction_band_eV": 3.54}, {"charges": "-1/-2", "above_valence_band_eV": 5.47, "below_conduction_band_eV": 0.95}], "formation_energy_with_fermi_level_at_valence_band_top_eV": {"+2": -0.15, "0": 4.47, "-1": 7.36, "-2": 12.83}, "formation_energy_with_fermi_level_in_mid_gap_eV": 4.15, "growth_for_these_energies": {"favours_the_defect": "most", "chemical_potentials_from_elements_at_0_K_eV": {"C": 0.0, "O": -3.2}, "in_equilibrium_with": ["elemental C", "solid CsPO₃ from the Materials Project", "solid CdP₂ from the Materials Project"]}, "unpaired_electrons": {"+2": 0, "0": 0, "-1": 1, "-2": 0}, "capture_of_a_carrier": {"charge_before": 0, "captures": "electron", "zero_phonon_line_eV": 3.54, "relaxation_energy_eV": 1.05, "mean_phonon_energy_meV": 81, "huang_rhys_factor": null, "classical_barrier_to_nonradiative_capture_eV": 1.48, "emission_peak_if_radiative_eV": 2.49, "emission_width_at_300_K_eV": 0.72}}, "ground_state": {"method": "r²SCAN", "program": "our DFT code", "energy_above_hull_meV_per_atom": 0, "magnetic_order": "none"}, "notes_on_the_results": {"notes": ["Charges from +2 to −2 were calculated, in a supercell of 112 atoms whose images lie 12.2 Å apart. There, at one mean-value k-point, away from Γ, VASP relaxed 18 defect structures with PBEsol, and then, with r²SCAN, the best at each charge that the defect held. A relaxation stops, often at its first step in the second functional, once it is predicted to gain under 4 meV more in the first or 8 meV in the second, and that gain is counted. One that runs out of steps may have up to 50 meV left. The size correction (after Kumagai and Oba) uses a static permittivity of 5.2 to 6.8 by axis. Of three sites it is on the one that is lowest at a charge of −2, by 1.06 and 1.55 eV in PBEsol. Its other charges were started only there, and on another site its levels may differ. Of the six sites that O has, only three were calculated.", "Aligned by the mean electrostatic potential, HSE06's valence-band top lies 0.84 eV below r²SCAN's, and its conduction-band bottom 0.32 eV above r²SCAN's, whose gap is 5.26 eV with the supercell's settings. Unless it is said below, a deep level stays put while those edges move, so its depth changes by that edge's shift.", "The level (+2/0) takes more than one electron at once (negative U), and there the charge +1 lies 1.44 eV higher.", "At a charge of −2, it has 2 P at 1.63 Å, where O had 2 P at 1.62 Å, and lies 0.3 Å off the site. At a charge of −1, with one unpaired electron and 66% of the atoms' spin on one C, it has 2 P at 1.70 Å, where O had 2 P at 1.62 Å, and lies 0.3 Å off the site. At a charge of 0, it has 2 P at 1.74 Å, where O had 2 P at 1.62 Å, and lies 0.3 Å off the site. At a charge of +2, it has 2 O at 1.21 to 1.39 Å, where O had 2 P at 1.62 Å (of which 2 P are now 1.89 to 2.72 Å away), and lies 0.6 Å off the site, and one P atom has moved 2.3 Å away from the defect's site.", "At a charge of 0 the defect can capture an electron from the conduction-band bottom, which frees 3.54 eV. The atoms then move, by 3.7 amu^½ Å in mass-weighted distance, and give 1.05 eV to phonons, so the emission peaks at 2.49 eV. Of that relaxation, 0.36 eV is the correction for the cell's size, mostly for the ions' polarisation beyond it. The motion and its forces are only those within the cell. By the forces that set off that motion, the phonons' mean energy is 81 meV, and so the Huang–Rhys factor is 13. That makes the band 0.69 eV wide at half its height in the cold, and 0.72 eV at 300 K. The two states' parabolas cross 1.5 eV up, which is the classical barrier to capture without light. Any error in HSE06's gap passes into these energies. Stiff modes rule the phonons' mean energy, and far softer ones the atoms' motion, so that Huang–Rhys factor can't be trusted. The electron is taken from its band's edge, though by this method it first traps itself in this crystal, by 0.84 eV, which would lower the zero-phonon line by as much. In our tests in GaN, this method's emission peaks were 0.15 to 0.9 eV too low.", "With the Fermi level at the valence-band top, the formation energy is 3.60 eV at a charge of +1. By these runs that charge is never stable.", "O₂ is taken as no richer than at 1000 K and 1 bar, and all else is at 0 K. With the Fermi level less than 0.07 eV above the valence-band top, or less than 0.01 eV below the conduction-band bottom, its energy is below zero, so it would form until it had pushed the Fermi level back.", "By this method, the last electron at a charge of −2 is bound hardly more deeply, if at all, than one that traps itself in the perfect crystal, which gains 0.84 eV with its self-interaction avoided. So it may belong or pass to the host, and that charge may not be stable. Only the nearest neighbours are listed, so longer bonds may be left out. HSE06 often makes so wide a gap too narrow, by a few tenths of an eV or, in the widest, by over 2 eV, so levels may lie further from one edge or both than is given, and one just inside the true gap may be missed. The edges' error also passes into the formation energies of charged states, and of those with a shallow or localised carrier."]}, "run_times": {"this_property": ["Our DFT code, r²SCAN single point (56 atoms, 12 k-points): 29 s on 4 vCPUs (AMD EPYC).", "Our DFT code, HSE06 single point with band energies (56 atoms, 8 k-points, bands at 1 k-point): 3.2 min on 32 vCPUs (AMD EPYC).", "Our DFT code, r²SCAN single point with band energies (56 atoms, 24 k-points, bands at 4 k-points): 18 s on 16 vCPUs (AMD EPYC).", "Our DFT code, r²SCAN DFPT Γ-point phonons, permittivity and Born charges with their ground state (56 atoms, 12 k-points, further k-points of its own for the field's response): 4.2 min on 16 vCPUs (AMD EPYC).", "pydefect, finite-size charge corrections, 21 runs: 2 to 4 s each on 4 vCPUs, summing to 51 s.", "Its runs, timed or not, include those on the perfect crystal, and any on an element, but not those behind its hull of competing phases."]}}